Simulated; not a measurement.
{"formula": "SmNiO3", "space_group": "Pnma", "property": "relaxed structure and formation energy", "method": {"name": "r²SCAN", "program": "our DFT code", "known_error": "On compounds of trivalent lanthanides with 4f in the core in our tests, it missed measured volumes by 1.5% and five formation enthalpies by 0.1 eV per atom on average. Its competing phases and elements may have used any of our builds. Put on one zero, their energies agreed within 0.13 meV per atom in nine of ten, but about one magnetic run in fifty ended in another state."}, "notes": ["A learned potential took the relaxation's first steps, and DFT finished it. No distortion of lower symmetry was looked for, except any that an order of spins or orbitals brings, so the crystal may be unstable against one.", "The hull is built from a list of measured and predicted phases of these elements, in the same method. Most of those were relaxed by a learned potential and then loosely by DFT, which in a few left the potential's cell as it was.", "The states at the Fermi level are averaged over about 0.1 eV.", "A label such as O1 counts that element's sites, in the structure's order.", "Sm is calculated as trivalent, with its 4f electrons held in the core, so their moment and levels are left out. Its PAW file is pslibrary's, regenerated with an added f projector that was set by agreement with VASP.", "Holding 4f in the core leaves false steps in formation energy from one lanthanide to the next. In our tests against measurement, and relative to La₂O₃, the sesquioxides in plain r²SCAN are bound too weakly by 0.4 eV for each Pr, 0.25 for Nd and 0.1 for Sm, and too strongly by up to 0.1 for Tb to Er and 0.2 for Tm. Gd's and Lu's, with 4f in the valence, are 0.15 and 0.2 too weak on that scale. The steps are smaller in alloys. The energy above the hull mostly cancels these steps. A frozen 4f shell overstates the lanthanides' contraction.", "Without a U, r²SCAN can turn an insulating oxide or halide with moments into a metal.", "r²SCAN can give a metal moments that are too large, or that the real one lacks, and can choose the wrong order."], "structure": {"cell": {"a": 5.437, "b": 7.532, "c": 5.291}, "sites": [["Sm", "4c", 0.056, 0.25, 0.4872], ["Ni", "4a", 0, 0, 0], ["O", "4c", 0.4844, 0.25, 0.5809], ["O", "8d", 0.2073, 0.5429, 0.7074]], "relaxed_in": "r²SCAN", "before_relaxation": {"source": "a measured one from the Crystallography Open Database", "space_group": "Pnma", "cell": {"a": 5.437, "b": 7.567, "c": 5.328}, "sites": [["Sm", "4c", 0.0514, 0.25, 0.4894], ["Ni", "4a", 0, 0, 0], ["O", "4c", 0.4813, 0.25, 0.5951], ["O", "8d", 0.211, 0.5426, 0.7119]]}}, "values": {"formation_energy_eV_per_atom": -2.49, "energy_above_hull_meV_per_atom": 0, "band_gap_eV": 0.0, "states_at_fermi_level_per_eV_per_atom": 0.11, "unenhanced_sommerfeld_coefficient_mJ_per_K2_per_mol_of_atoms": 0.26, "density_g_per_cm3": 7.88, "volume_Å3_per_atom": 10.83, "magnetic_order_without_4f_moments": "ferromagnetic", "kind_of_order_is_decided_in_this_method": true, "net_moment_without_4f_moments_μB_per_formula_unit": 1.0, "dimensions_of_bonding": 3, "is_polar": false, "nearest_neighbours_Å": {"Ni–O": 1.93, "Sm–O": 2.32}, "neighbours": {"Sm": "8 O at 2.32 to 2.63 Å [1 more O at 3.03 Å]", "Ni": "6 O (2 at 1.93, 2 at 1.94 and 2 at 1.96 Å) [NiO₆ octahedron]", "O1": "2 Ni at 1.93 Å (154° apart) and 2 Sm at 2.32 and 2.38 Å", "O2": "2 Ni at 1.94 and 1.96 Å (153° apart) and 3 Sm (1 at 2.35, 1 at 2.51 and 1 at 2.63 Å)"}, "shortest_distances_of_other_pairs_Å": {"Sm–Ni": 3.06, "Sm–Sm": 3.7, "Ni–Ni": 3.77}, "lowest_mixture_of_other_formulas": [{"formula": "Ni3O4", "space_group": "Fd-3m", "share_of_atoms": 0.467, "formation_energy_eV_per_atom": -1.127, "structure_is_by_analogy": true}, {"formula": "Sm2O3", "space_group": "Ia-3", "share_of_atoms": 0.333, "formation_energy_eV_per_atom": -3.729, "structure_is_from": "the Materials Project"}, {"formula": "Sm2O2(O2)", "space_group": "C2/m", "share_of_atoms": 0.2, "formation_energy_eV_per_atom": -3.156, "structure_is_by_analogy": true}], "energy_above_that_mixture_meV_per_atom": -90}, "measured": ["Measured at an unlisted temperature: a = 5.437 Å, b = 7.567 Å and c = 5.328 Å (Lacorre et al., Journal of Solid State Chemistry, 1991; COD 1000304). The relaxed volume is 1.1% smaller. In the measured cell, the relaxed fractional coordinates put every atom within 0.08 Å of its measured place.", "Measured: volume 10.96 Å³/atom (diffraction)."], "notes_on_the_results": {"notes": ["Through its 8 O, Sm shares faces with 2 Ni, edges with 4 Sm and 4 Ni, and corners with 6 Sm and 2 Ni. Through its 6 O, Ni shares faces with 2 Sm, edges with 4 Sm, and corners with 2 Sm and 6 Ni (Ni–O–Ni 153 to 154°).", "The formation energy is relative to rhombohedral Sm, ferromagnetic fcc Ni and O₂ molecules.", "Learned potentials relaxed some other structures of this formula and put them higher, and DFT didn't calculate them, so one may still be lower. The nearest are in space groups R-3c and Pm-3m, and are estimated to lie about 20 and 105 meV per atom higher.", "The relaxed crystal is itself among the listed phases, one from the Materials Project, and the Materials Project or the COD lists a sample in its space group.", "It has no gap, as the valence and conduction bands overlap, by at least 0.30 eV."]}, "run_times": {"relaxation_and_ground_state": ["The learned potential PET-OMat, first guess at the structure, which DFT may not use (20 atoms): 9 s on 4 vCPUs (AMD EPYC).", "Our DFT code, r²SCAN single point, 11 runs: from 13 s (20 atoms, 144 k-points, light settings) to 3.1 min (40 atoms, 72 k-points, spin-polarised, light settings) on 4 vCPUs, summing to 14 min.", "Our DFT code, r²SCAN single point, 14 runs (spin-polarised): from 8 s (20 atoms, 150 k-points, light settings) to 49 s (40 atoms, 75 k-points, light settings) on 16 vCPUs, summing to 5.7 min.", "Our DFT code, r²SCAN single point (40 atoms, 200 k-points, spin-polarised): 7 s on one H100 GPU.", "Our DFT code, r²SCAN relaxation, 2 runs (20 atoms, 200 k-points, spin-polarised): 18 s (6 steps) and 26 s (8 steps) on 16 vCPUs (AMD EPYC).", "Our DFT code, r²SCAN relaxation (40 atoms, 100 k-points, spin-polarised, 5 steps): 7 s on one H100 GPU.", "Our DFT code, r²SCAN single point (40 atoms, 105 k-points, spin-polarised, light settings): 78 s on 16 vCPUs (Intel Xeon).", "Our DFT code, r²SCAN single point with band energies, 2 runs (20 atoms, 400 k-points, spin-polarised): 20 s (bands at 205 k-points) and 31 s (bands at 82 k-points) on 16 vCPUs (AMD EPYC).", "Our DFT code, r²SCAN single point with band energies, 2 runs (20 atoms, 400 k-points, spin-polarised): 62 s (bands at 22 k-points) and 98 s (bands at 7 k-points) on 4 vCPUs.", "Together these used 3.4 vCPU-hours and 14 s of an H100."]}}